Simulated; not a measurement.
{"formula": "C10H12ClNO2", "space_group": "P-1", "property": "refractive index and optical absorption", "method": {"name": "r²SCAN+rVV10 by independent particles, moved to HSE06's gap, without excitons, local fields, phonons or spin–orbit coupling", "program": "dft", "known_error": "In our tests on three crystals of molecules or rare-gas atoms the refractive index was 6 to 9% too high, partly because their relaxed cells are denser than the measured ones."}, "notes": ["Local fields, which are strong in a molecule or a molecular ion, would lower the index most along its bonds, and can halve the birefringence, though they hardly changed a carbonate's.", "The onsets rest on HSE06's gap, which is too narrow in such crystals, and leave out excitons, which lower a real edge and so take back much of that error, or reverse it. In our two tests, that gap lay 0.3 and 0.4 eV above the measured edge of absorption.", "Coordinates of k are in the reciprocal axes of the conventional cell.", "The remaining notes are on the crystal's structure and ground state.", "In a crystal of molecules, the gap in r²SCAN+rVV10 was typically 35 to 45% narrower than by G₀W₀ in our tests."], "values": {"refractive_index_at_long_wavelengths": 1.72, "electronic_permittivity": 2.97, "refractive_index_at_589_nm": 1.76, "refractive_index_at_589_nm_by_polarisation": {"at 20° from b": 1.53, "at 37° from a": 1.8, "at 36° from c": 1.94}, "birefringence_at_long_wavelengths": 0.357, "birefringence_at_589_nm": 0.405, "abbe_number": 24, "onset_of_direct_absorption_at_1_per_μm_eV": 4.16, "onset_above_band_gap_eV": 0.0, "onset_of_direct_absorption_at_10_per_μm_eV": 4.35, "direct_absorption_at_589_nm_per_μm": 0, "efficiency_of_an_ideal_solar_cell_0.5_μm_thick_by_direct_absorption_percent": 0.0}, "structure": {"cell": {"a": 5.216, "b": 7.132, "c": 13.831, "alpha": 78.28, "beta": 89.35, "gamma": 74.32}, "sites": [["C", "2i", 0.0183, 0.4764, 0.1803], ["C", "2i", 0.0188, 0.6309, 0.6432], ["C", "2i", 0.016, 0.9599, 0.8751], ["C", "2i", 0.0425, 0.7637, 0.4654], ["C", "2i", 0.1298, 0.3662, 0.2714], ["C", "2i", 0.1432, 0.0971, 0.6172], ["C", "2i", 0.1885, 0.954, 0.7876], ["C", "2i", 0.2459, 0.4092, 0.827], ["C", "2i", 0.2831, 0.5108, 0.6522], ["C", "2i", 0.3959, 0.4004, 0.7438], ["H", "2i", 0.0396, 0.8925, 0.1075], ["H", "2i", 0.1243, 0.6216, 0.4425], ["H", "2i", 0.1344, 0.4719, 0.1149], ["H", "2i", 0.1649, 0.0809, 0.1389], ["H", "2i", 0.1237, 0.8535, 0.9394], ["H", "2i", 0.2123, 0.8252, 0.4727], ["H", "2i", 0.282, 0.1614, 0.4459], ["H", "2i", 0.2532, 0.8058, 0.771], ["H", "2i", 0.3338, 0.274, 0.2782], ["H", "2i", 0.3632, 1.0067, 0.7967], ["H", "2i", 0.4035, 0.5048, 0.5879], ["H", "2i", 0.3992, 0.6901, 0.2501], ["O", "2i", 0.0272, 0.0875, 0.7029], ["O", "2i", 0.3698, 0.0039, 0.6059], ["N", "2i", 0.1007, 0.2595, 0.4459], ["Cl", "2i", 0.389, 0.2756, 0.9426]], "relaxed_in": "r²SCAN+rVV10", "starting_structure": "a measured one from the Crystallography Open Database"}, "ground_state": {"method": "r²SCAN+rVV10", "program": "dft", "energy_above_hull_meV_per_atom": 218, "magnetic_order": "none"}, "notes_on_the_results": {"notes": ["Every transition is moved up by 0.82 eV, which makes the least direct gap 4.16 eV, as in HSE06. That is also its band gap, to within 0.02 eV.", "The transition across r²SCAN+rVV10's least direct gap, at the zone-boundary point k = (0.5, 0, 0), is weak: its Kane energy 2|p|²/m is 0.57 eV, as a mean over polarisations. The first transition at that point whose mean Kane energy is 1 eV or more lies 0.78 eV higher.", "Some polarisation reaches 1 per μm at 4.16 eV, and at 4.34 eV all of them do, a spread of 0.19 eV. The first polarisation lies at 27° from c and the last at 30° from b, 84° apart.", "Up to 11 eV, the mean ε₂, smoothed by 0.1 eV, has 5 peaks, of which the lowest in energy and the most prominent are 1.7 at 4.5 eV, 3.3 at 5.1 eV, 2.1 at 6.3 eV and 2.6 at 10.1 eV.", "The remaining notes are on the crystal's structure and ground state.", "Its volume ends 9% smaller than in the measured structure from which it began. The calculation leaves out thermal and zero-point expansion."]}, "run_times": {"this_property": ["HSE06 single point with band energies (52 atoms, 16 k-points, bands at 5 k-points): 22 s on 16 vCPUs (AMD EPYC).", "r²SCAN+rVV10 single point with independent-particle optics (52 atoms, 36 k-points, 197 bands, k·p interpolation between the k-points): 47 s on 16 vCPUs (AMD EPYC).", "r²SCAN+rVV10 single point with independent-particle optics (52 atoms, 36 k-points, 1 k-point for the optics, 72 empty bands): 27 s on 16 vCPUs (AMD EPYC).", "Together these used 26 vCPU-minutes."]}}